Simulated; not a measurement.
{"material": "amorphous SiO₂/largely crystalline HfO₂ with an oxide layer of 75% Ta and 25% Ga", "family": "dipole layers between amorphous silica and largely crystalline hafnia", "design": {"dopant": "Ga", "codopant": "Ta", "share": 75}, "added_cations_1e14_per_cm2": {"Ga": 1.81, "Ta": 5.44}, "method": "Learned potentials made this structure. NEP89 quenched the two films, and PET-MAD relaxed them, and then, with every mass set to 25 u, melted the middle of the stack at 5000 K, held it at 3200 K for 4.5 ps, cooled it to 1400 K in 9 ps and then to 100 K, and relaxed it. r²SCAN at 500 eV (PAW, Γ point, dipole correction) then relaxed it for up to 12 steps, towards 0.12 eV/Å. Atoms tagged 0 stayed where the potentials put them, and those tagged 2 moved as one body. The undoped stacks' and crystalline oxides' values were calculated beforehand in the DFT code, with the same PAW files. A threshold shift is the vacuum step of a blank, which is the same stack with a layer of HfO₂, less this stack's.", "check_against_measurements": "This method missed its check: for six elements, differences between mean shifts were 0.32 V off, where 0.25 was allowed and predicting no change gives 0.44. That supports a large change's direction, and not its size. The other quantities are unchecked. No measured shift was compared for Ga.", "limits": "There is no silicon channel, gate metal or fixed charge, and the layer was put at the interface by hand. The potentials have no explicit long-range electrostatics. PET-MAD's energies favour large dipoles more than r²SCAN's do, so it probably exaggerates differences between layers. The slab's free faces can set its gap. The melt's height is fixed by an assumed volume for each oxide, which the added thickness mostly repeats.", "note": "This is one small glass. Its step scatters from glass to glass by 0.6 to 1.2 V, depending on the layer, so only the mean of many is a prediction. A state's shares are as the DFT code divides it among the atoms, and another division would give other shares.", "zero_of_the_shifts": "The blank only adds HfO₂ to HfO₂, which should shift nothing, yet its vacuum step lies 0.26 ± 0.05 V from that of the stack with no layer, for an unknown cause. So the zero of these shifts is unsure by about that much, and those from the blank were mostly more negative than the measured ones. This layer's mean shift is negative from the blank and positive from the stack with no layer, so the calculation doesn't show which way it moves a threshold.", "threshold_shift_of_all_cells_V": {"mean": -0.124, "standard_error": 0.075, "cells": 127, "mean_from_the_stack_with_no_layer": 0.145}, "r2SCAN": {"vacuum_step_hafnia_less_silica_eV": -1.501, "slab_gap_eV": 4.086, "highest_filled_state_shares": {"Si": 0.02, "O": 0.95, "Hf": 0.01, "Ta": 0.02, "Ga": 0.0}, "lowest_empty_state_shares": {"Si": 0.01, "O": 0.36, "Hf": 0.13, "Ta": 0.5, "Ga": 0.0}, "threshold_shift_V": -0.521, "largest_force_left_eV_per_angstrom": 0.108, "dopants": {"Ga": {"effective_coordination_number": 4.35, "oxygen_bond_angstrom": 1.875, "share_of_its_oxygens_on_Si": 0.11, "share_of_its_oxygens_on_Hf": 0.78}, "Ta": {"effective_coordination_number": 4.66, "oxygen_bond_angstrom": 1.914, "share_of_its_oxygens_on_Si": 0.17, "share_of_its_oxygens_on_Hf": 0.71}}, "Si_O_Si_bridges": 45, "oxygens_on_one_Si": 6, "O_O_bonds": 0}, "structure_from_the_learned_potentials": {"cell_angstrom": [10.5, 10.5, 29.0], "elements": "Si O O Si O O Si O O O O O O O O O O O Si Si O Si O O O O Si Si O O Si O O Si Si O Si O Si Si O O O O Si Si O O O O O O O Si Si O O O Si Si Si O O Si O O O Si O O O Si O Hf Hf O Hf O O O Hf O O Hf O O O O O O Hf Hf Hf O O O O Hf O Hf Hf O O Hf Hf O O Hf O Hf Hf O Hf O Hf O Hf O O O O O Hf O O Hf O O O Hf O O O O O O O O O O O Hf O Hf Ta O O O O Ta Ta O O O Ga Ta O O O Ta Ga O O O O Ta O O O O", "tags": "11011001011100100110111101100100010001010000011110010010001101101000101011122212211221222112121122221112122112222112111122112212112121122122111211111111111111111111111111", "positions_angstrom": [[4.24, 9.78, 12.484], [3.284, 6.572, 9.617], [6.627, 9.704, 5.192], [9.337, 2.09, 11.736], [8.244, 6.125, 11.802], [6.718, 4.893, 7.386], [4.509, 2.993, 8.099], [5.893, 2.898, 8.921], [7.6, 8.615, 7.484], [8.968, 3.504, 12.466], [5.516, 5.991, 11.429], [7.268, 9.603, 13.047], [5.556, 5.339, 5.049], [1.045, 4.351, 5.71], [3.639, 10.006, 9.701], [8.348, 3.036, 8.049], [1.243, 9.675, 5.323], [7.391, 4.677, 9.99], [1.978, 6.079, 10.504], [0.204, 8.68, 6.1], [4.369, 8.157, 12.389], [6.998, 10.392, 11.638], [2.772, 10.39, 11.99], [0.882, 7.19, 10.025], [4.457, 6.346, 7.169], [7.132, 9.731, 10.121], [4.269, 6.53, 12.373], [7.862, 9.688, 6.269], [9.864, 2.401, 6.013], [1.413, 4.539, 10.262], [4.021, 10.445, 8.209], [7.293, 3.114, 5.601], [2.915, 6.08, 5.076], [1.015, 3.016, 9.708], [3.371, 5.82, 8.231], [4.822, 3.277, 6.52], [7.117, 3.914, 8.63], [10.362, 1.18, 12.634], [1.555, 5.878, 5.965], [6.993, 6.056, 10.748], [3.652, 4.265, 8.649], [3.831, 10.454, 5.088], [1.917, 5.953, 7.547], [3.85, 1.557, 8.298], [6.113, 4.17, 6.048], [2.319, 0.192, 10.458], [6.977, 7.202, 9.622], [7.209, 4.959, 13.769], [5.383, 0.137, 11.689], [1.891, 1.73, 5.942], [5.171, 9.845, 7.227], [2.021, 1.786, 10.193], [8.015, 0.734, 6.758], [0.844, 2.901, 6.446], [8.58, 5.0, 12.934], [9.223, 9.119, 5.591], [2.683, 10.059, 7.373], [0.941, 3.118, 8.06], [0.31, 8.565, 9.318], [7.718, 8.562, 9.156], [2.395, 0.167, 5.887], [2.709, 6.155, 11.957], [7.955, 1.237, 11.546], [8.362, 2.306, 6.579], [1.013, 9.831, 10.047], [4.749, 7.971, 5.17], [0.517, 7.113, 5.708], [4.431, 6.442, 5.554], [9.248, 8.472, 9.639], [0.293, 8.938, 7.707], [10.086, 2.556, 10.357], [5.069, 9.499, 5.628], [4.519, 2.772, 13.805], [8.89, 4.157, 18.599], [1.55, 2.13, 16.673], [3.626, 9.189, 22.132], [4.744, 7.44, 22.42], [6.109, 0.437, 23.893], [0.074, 2.757, 18.012], [3.625, 5.694, 22.132], [4.741, 0.439, 22.418], [4.767, 6.022, 18.172], [0.186, 7.329, 15.908], [7.407, 9.183, 23.521], [3.626, 2.191, 22.13], [10.166, 7.379, 20.255], [8.877, 5.686, 22.132], [6.153, 2.183, 21.934], [8.551, 0.433, 23.943], [7.507, 7.874, 19.435], [6.311, 9.379, 19.937], [2.158, 9.187, 23.525], [1.066, 5.73, 19.792], [3.302, 3.941, 23.944], [4.31, 10.203, 14.023], [6.934, 2.702, 15.04], [8.551, 3.932, 23.942], [4.741, 3.942, 22.418], [8.556, 7.435, 23.949], [7.404, 2.182, 23.519], [6.516, 2.1, 19.812], [1.561, 9.412, 14.653], [2.155, 3.934, 19.986], [2.156, 2.19, 23.52], [3.378, 5.473, 16.607], [0.86, 3.94, 23.894], [8.878, 9.183, 22.131], [0.804, 9.033, 19.769], [10.358, 8.705, 17.968], [9.995, 7.435, 22.424], [9.991, 3.934, 22.419], [0.907, 9.178, 21.941], [7.406, 5.684, 23.521], [0.085, 0.405, 20.237], [3.573, 7.62, 18.762], [3.308, 7.442, 23.951], [0.886, 2.263, 19.817], [7.582, 5.673, 18.239], [7.443, 3.954, 20.067], [5.039, 0.524, 20.359], [6.154, 9.181, 21.937], [6.114, 7.435, 23.894], [8.738, 7.431, 17.981], [4.93, 3.885, 20.1], [6.11, 3.938, 23.892], [2.156, 5.69, 23.524], [2.274, 9.243, 18.285], [0.903, 2.183, 21.936], [10.153, 4.031, 20.253], [7.556, 9.542, 15.099], [6.154, 5.685, 21.936], [4.953, 9.192, 18.368], [0.904, 5.684, 21.938], [2.204, 7.503, 20.223], [2.432, 1.614, 18.726], [3.302, 0.441, 23.943], [8.876, 2.182, 22.128], [7.785, 2.574, 17.972], [0.864, 7.434, 23.899], [0.86, 0.439, 23.894], [7.524, 0.399, 19.671], [6.132, 5.645, 19.666], [5.014, 7.422, 20.306], [9.992, 0.434, 22.419], [0.388, 0.461, 14.351], [5.156, 4.634, 16.075], [0.846, 0.23, 16.545], [5.207, 2.01, 18.206], [9.452, 9.822, 14.534], [10.372, 5.494, 15.712], [4.717, 0.361, 17.429], [2.968, 7.628, 16.466], [1.898, 1.828, 14.567], [9.04, 4.266, 16.355], [3.642, 1.306, 14.411], [8.335, 2.291, 16.156], [9.774, 5.51, 13.931], [7.866, 7.995, 16.292], [1.553, 4.802, 15.647], [1.37, 8.799, 16.478], [3.583, 3.185, 18.974], [3.016, 3.585, 17.245], [10.108, 2.065, 15.341], [8.2, 0.479, 16.329], [2.288, 6.012, 18.239], [5.619, 4.146, 14.399], [5.859, 10.392, 16.146], [4.505, 5.705, 13.766], [3.378, 0.961, 16.312], [10.168, 5.779, 18.057]]}, "structure_after_r2SCAN": {"cell_angstrom": [10.5, 10.5, 29.0], "elements": "Si O O Si O O Si O O O O O O O O O O O Si Si O Si O O O O Si Si O O Si O O Si Si O Si O Si Si O O O O Si Si O O O O O O O Si Si O O O Si Si Si O O Si O O O Si O O O Si O Hf Hf O Hf O O O Hf O O Hf O O O O O O Hf Hf Hf O O O O Hf O Hf Hf O O Hf Hf O O Hf O Hf Hf O Hf O Hf O Hf O O O O O Hf O O Hf O O O Hf O O O O O O O O O O O Hf O Hf Ta O O O O Ta Ta O O O Ga Ta O O O Ta Ga O O O O Ta O O O O", "tags": "11011001011100100110111101100100010001010000011110010010001101101000101011122212211221222112121122221112122112222112111122112212112121122122111211111111111111111111111111", "positions_angstrom": [[4.271, 10.027, 12.4], [3.326, 6.596, 9.609], [6.627, 9.704, 5.192], [9.215, 2.469, 11.582], [8.187, 6.396, 11.606], [6.718, 4.893, 7.386], [4.509, 2.993, 8.099], [5.903, 2.882, 8.906], [7.6, 8.615, 7.484], [8.843, 3.853, 12.364], [5.463, 6.118, 11.563], [7.282, 10.033, 12.963], [5.556, 5.339, 5.049], [1.045, 4.351, 5.71], [3.562, 10.012, 9.683], [8.348, 3.036, 8.049], [1.243, 9.675, 5.323], [7.226, 4.806, 9.95], [2.022, 6.175, 10.52], [0.204, 8.68, 6.1], [4.371, 8.396, 12.402], [7.003, 10.691, 11.501], [2.776, 10.582, 11.936], [0.92, 7.263, 10.027], [4.457, 6.346, 7.169], [7.259, 9.929, 10.049], [4.232, 6.776, 12.463], [7.862, 9.688, 6.269], [9.864, 2.401, 6.013], [1.491, 4.631, 10.27], [4.021, 10.445, 8.209], [7.293, 3.114, 5.601], [2.915, 6.08, 5.076], [1.008, 3.144, 9.688], [3.371, 5.82, 8.231], [4.822, 3.277, 6.52], [7.117, 3.914, 8.63], [10.298, 1.571, 12.389], [1.555, 5.878, 5.965], [6.855, 6.208, 10.692], [3.652, 4.265, 8.649], [3.831, 10.454, 5.088], [1.917, 5.953, 7.547], [3.85, 1.557, 8.298], [6.113, 4.17, 6.048], [2.256, 0.268, 10.41], [6.755, 7.4, 9.623], [7.285, 5.491, 13.756], [5.37, 0.315, 11.48], [1.891, 1.73, 5.942], [5.171, 9.845, 7.227], [1.93, 1.858, 10.166], [8.015, 0.734, 6.758], [0.844, 2.901, 6.446], [8.59, 5.389, 12.804], [9.223, 9.119, 5.591], [2.683, 10.059, 7.373], [0.941, 3.118, 8.06], [0.276, 8.597, 9.32], [7.692, 8.641, 9.15], [2.395, 0.167, 5.887], [2.709, 6.355, 11.988], [7.85, 1.607, 11.356], [8.362, 2.306, 6.579], [0.935, 9.897, 10.05], [4.749, 7.971, 5.17], [0.517, 7.113, 5.708], [4.431, 6.442, 5.554], [9.214, 8.398, 9.612], [0.293, 8.938, 7.707], [9.999, 2.904, 10.232], [5.069, 9.499, 5.628], [4.717, 3.16, 13.551], [8.89, 4.82, 18.24], [1.635, 2.78, 16.221], [3.573, 9.866, 21.708], [4.691, 8.118, 21.997], [6.056, 1.115, 23.47], [0.063, 3.297, 17.578], [3.572, 6.371, 21.709], [4.688, 1.117, 21.995], [4.886, 6.707, 17.696], [0.287, 7.886, 15.518], [7.354, 9.86, 23.098], [3.573, 2.869, 21.707], [10.12, 8.093, 19.796], [8.824, 6.364, 21.709], [6.1, 2.861, 21.511], [8.498, 1.111, 23.52], [7.46, 8.368, 19.25], [6.34, 10.002, 19.534], [2.106, 9.865, 23.102], [1.136, 6.367, 19.362], [3.249, 4.618, 23.521], [4.443, 10.593, 13.894], [7.15, 3.058, 14.817], [8.498, 4.609, 23.519], [4.688, 4.619, 21.995], [8.503, 8.113, 23.526], [7.351, 2.86, 23.096], [6.547, 2.798, 19.436], [1.593, 9.895, 14.274], [2.151, 4.581, 19.597], [2.103, 2.867, 23.097], [3.583, 6.035, 16.157], [0.807, 4.617, 23.471], [8.825, 9.86, 21.708], [0.872, 9.717, 19.354], [10.478, 9.306, 17.568], [9.942, 8.112, 22.0], [9.938, 4.612, 21.996], [0.854, 9.856, 21.518], [7.353, 6.361, 23.098], [0.09, 1.063, 19.817], [3.605, 8.241, 18.327], [3.255, 8.119, 23.528], [0.895, 2.897, 19.387], [7.658, 6.349, 17.854], [7.433, 4.67, 19.701], [4.966, 1.135, 19.83], [6.102, 9.858, 21.514], [6.061, 8.113, 23.471], [8.826, 8.06, 17.832], [4.908, 4.623, 19.757], [6.057, 4.615, 23.469], [2.103, 6.367, 23.101], [2.396, 9.938, 17.913], [0.85, 2.861, 21.513], [10.164, 4.671, 19.842], [7.55, 10.201, 15.022], [6.101, 6.362, 21.513], [5.039, 9.747, 17.98], [0.851, 6.361, 21.515], [2.185, 8.145, 19.789], [2.499, 2.25, 18.393], [3.249, 1.118, 23.52], [8.822, 2.86, 21.705], [7.847, 3.174, 17.736], [0.812, 8.112, 23.476], [0.807, 1.117, 23.47], [7.518, 1.051, 19.381], [6.179, 6.377, 19.273], [4.952, 8.054, 19.912], [9.939, 1.111, 21.996], [0.446, 0.941, 14.068], [5.327, 4.883, 15.991], [0.993, 0.811, 16.165], [5.198, 2.787, 17.91], [9.454, 10.416, 14.391], [10.451, 6.054, 15.423], [4.626, 1.058, 17.34], [3.046, 8.23, 16.11], [2.007, 2.31, 14.146], [9.076, 4.839, 16.053], [3.752, 1.733, 14.13], [8.567, 2.788, 15.987], [9.87, 5.956, 13.624], [7.89, 8.689, 16.19], [1.587, 5.285, 15.324], [1.449, 9.358, 16.11], [3.612, 3.879, 18.617], [3.046, 4.225, 16.884], [10.246, 2.633, 15.015], [8.4, 1.009, 16.304], [2.4, 6.589, 17.834], [5.813, 4.443, 14.327], [5.913, 11.226, 16.121], [4.405, 6.098, 13.965], [3.45, 1.632, 16.012], [10.242, 6.404, 17.684]]}, "run_times": ["melt and quench of 2 cells with the learned potential PET-MAD, 64 runs (170 atoms): 2,412 to 5,219 s each on 4 vCPUs (AMD EPYC, Intel Xeon).", "r²SCAN relaxation, 128 runs (170 atoms): 120 to 754 s each on 16 vCPUs (AMD EPYC, Intel Xeon).", "HSE06 single point, 4 runs (170 atoms): 473 to 785 s each on 16 vCPUs (AMD EPYC, Intel Xeon)."]}